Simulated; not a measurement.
{"formula": "Ca2YGaTe5", "space_group": "Cmc2_1", "property": "surface energy and band edges", "of": {"face": "(0 1 0)", "termination": "Te, with Te at 0.89 Å beneath it as cut"}, "method": {"name": "r²SCAN+rVV10 on a slab, with HSE06 for the band edges that are marked so", "program": "dft", "known_error": "In our tests on ten faces, ionisation energies were on average 0.4 eV off in HSE06 and 0.8 in r²SCAN, and up to 1.1 and 1.7 too low (MgO), and seven faces' affinities 0.3 and 0.4 eV off on average, and up to 0.9 and 1.2; the surface energy is untested."}, "notes": ["The band edges are the crystal's own, and leave out the face's states in the gap.", "The cut isn't flat, but goes round some atoms.", "The cut breaks 10.5 Ca–Te (3.27 to 3.59 Å) bonds per nm², for the two new faces together.", "The slab is bare and stoichiometric. A learned potential (PET-OMat) chose its cut and starting positions, from which r²SCAN+rVV10 relaxed it, with its middle held. A reconstruction may have been missed.", "The remaining notes are on the crystal's structure and ground state.", "Without spin–orbit coupling, a narrow gap in r²SCAN+rVV10 of a compound of Sb, Te, Hg or Tl can be too wide as well as too narrow.", "With spin–orbit coupling a gap in r²SCAN+rVV10 is usually too narrow, so it needn't be nearer the real one than the gap without."], "values": {"surface_energy_J_per_m2": 0.39, "ionisation_energy_eV": 5.86, "electron_affinity_eV": 4.82, "ionisation_energy_hse06_eV": 6.03, "electron_affinity_hse06_eV": 4.63, "gap_at_face_eV": 0.33, "filled_surface_states_above_valence_top_eV": 0.71, "tensile_surface_stress_averaged_over_directions_N_per_m": -0.3, "outer_atoms_move_out_from_slab_middle_A": {"Te": -0.17}}, "structure": {"cell": {"a": 4.25, "b": 19.561, "c": 13.412}, "sites": [["Ca", "4a", 0, 0.1188, 0], ["Ca", "4a", 0, 0.1238, 0.3533], ["Y", "4a", 0, 0.2031, 0.6539], ["Ga", "4a", 0, 0.4416, 0.2454], ["Te", "4a", 0, 0.0417, 0.6297], ["Te", "4a", 0, 0.2933, 0.9949], ["Te", "4a", 0, 0.3151, 0.32], ["Te", "4a", 0, 0.3569, 0.6736], ["Te", "4a", 0, 0.4964, 0.9129]], "relaxed_in": "r²SCAN+rVV10", "starting_structure": "a calculated one from the Alexandria database", "slab": {"atoms": 54, "thickness_A": 29.3, "surface_cell": {"a": 4.25, "b": 13.41, "gamma": 90.0}}}, "ground_state": {"method": "r²SCAN+rVV10", "program": "dft", "energy_above_hull_meV_per_atom": 52, "magnetic_order": "none"}, "notes_on_the_results": {"notes": ["The values leave out spin–orbit coupling, which takes the crystal's gap from 1.04 to 0.78 eV, and can move both band edges."]}, "run_times": {"this_property": ["The learned potential PET-OMat, first guess at the structure, which DFT may not use (18 atoms): 9 s on 4 vCPUs (AMD EPYC).", "The learned potential PET-OMat, screening and relaxations of candidate slabs, 5 runs (at most 128 atoms): from 45 s (1 face) to 6.9 min (15 faces) on 16 vCPUs, summing to 12 min.", "r²SCAN+rVV10 relaxation in a fixed cell, 6 runs (cell with vacuum): from 74 s (90 atoms, 2 k-points, 6 steps) to 17 min (144 atoms, 4 k-points, 9 steps) on 16 vCPUs, summing to 34 min.", "r²SCAN+rVV10 single point, 25 runs: from 19 s (18 atoms, 96 k-points) to 19 min (108 atoms, 18 k-points, cell with vacuum) on 16 vCPUs, summing to 1.7 h.", "r²SCAN+rVV10 single point, 3 runs (18 atoms): from 56 s (20 k-points) to 76 s (40 k-points) on 4 vCPUs (Intel Xeon), summing to 3.4 min.", "r²SCAN+rVV10 single point with band energies, 3 runs (cell with vacuum): from 7.7 min (54 atoms, 21 k-points, bands at 21 k-points) to 21 min (144 atoms, 6 k-points, bands at 9 k-points) on 16 vCPUs, summing to 40 min.", "r²SCAN+rVV10 single point with band energies, 2 runs (18 atoms, bands at 1 k-point): 49 s (20 k-points) and 72 s (40 k-points) on 4 vCPUs (Intel Xeon).", "HSE06 single point with band energies (18 atoms, 24 k-points, bands at 1 k-point): 35 s on 32 vCPUs (Intel Xeon).", "HSE06 single point, 2 runs (cell with vacuum): 5.0 min (36 atoms, 8 k-points) and 7.8 min (90 atoms, 2 k-points) on 16 vCPUs (Intel Xeon).", "Together these used 55 vCPU-hours.", "These runs were for 9 cuts of its faces together."]}}